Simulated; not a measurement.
{"formula": "LaPtAlO6", "space_group": "P312", "property": "lattice thermal conductivity", "of": {"temperature_K": 600}, "method": {"name": "the phonons' Boltzmann equation with three-phonon, four-phonon and isotope scattering but none by electrons or spins, and wave-like tunnelling between branches, on forces from r²SCAN", "program": "The DFT code, phono3py 4.13 and FourPhonon 1.3, with our own scripts for the force constants", "known_error": "In our test of r²SCAN near 300 K on 44 crystals that are bonded in three dimensions, it lay typically 13% above single crystals' measured values and 50% above polycrystals', and one in ten was off by a factor of 2. None of those was a metal or a magnet, or held hydrogen."}, "notes": ["The crystal is taken as perfectly ordered, and any mixing of its elements on one kind of site, as in a solid solution, would usually lower the conductivity, and greatly if their masses differ widely.", "The conductivity is a mean over directions, for the perfect lattice as it is at 0 K, whether or not that survives to this temperature.", "The force constants were fitted to the forces in 78 randomly displaced supercells, without the long-range forces of Born charges, for which the crystal's gap in r²SCAN is too narrow.", "The forces are those of the antiferromagnetic state that was calculated, at 0 K. Heat that the spins carry is left out, and so is their scattering of phonons. That scattering would lower the lattice's part, above all where the spins are disordered. In our test at 300 K, MnF₂, MnO and MnTe, and NiO and Fe₂O₃ with a U, came out at 0.7 to 1.4 times their measured conductivities, but Cr₂O₃ at 3.4 times.", "The strongest bonds set the cubic forces' share, which says little of a loosely held atom.", "The carriers' medians are weighted by the heat that each mode carries, and that of the free path needn't be the product of the other two. These medians follow whichever modes still carry the heat, so more scattering can raise them.", "Branches are counted from the lowest at each wavevector.", "The phonons' mesh has 1,089 wavevectors, and a listed mode's share of the heat is that of all its equivalent wavevectors together. The modes nearest Γ also stand for the longer waves that the mesh misses, so their shares, and those of the lowest frequencies, depend on the mesh.", "Tunnelling between branches is in the conductivity, and is left out of the shares of the heat and of the medians.", "As calculated, the crystal has no gap, or one of under 0.1 eV. Heat that electrons carry, which is most of a good metal's, is left out, and so is their scattering of phonons.", "The heat capacity and the diffusivity too are the vibrations' alone.", "Wavevectors q are in the reciprocal axes of the conventional cell.", "The values leave out spin–orbit coupling.", "The remaining notes are on the crystal's structure and ground state.", "The magnetic orders were compared without spin–orbit coupling, which is strong on Pt, and can change which is lowest.", "r²SCAN can choose the wrong magnetic order, or give one to a crystal that really has none."], "caution": "Some of these results are doubtful; see the notes after them.", "values": {"conductivity_W_per_m_K": 2.1, "conductivity_by_axis_W_per_m_K": {"a": 2.1, "b": 2.1, "c": 1.9}, "isotopically_pure_conductivity_W_per_m_K": 2.1, "conductivity_in_100_nm_grains_W_per_m_K": 1.8, "conductivity_by_axis_within_one_100_nm_grain_W_per_m_K": {"a": 1.9, "b": 1.9, "c": 1.7}, "frequency_below_which_heat_is_carried_in_100_nm_grains_cm-1": {"50%": 65, "90%": 216}, "percent_of_heat_by_the_lowest_three_branches_in_100_nm_grains": 74, "lattice_thermal_diffusivity_mm2_per_s": 0.7, "isochoric_heat_capacity_MJ_per_m3_K": 2.95, "heat_carriers": {"median_free_path_nm": 7.1, "median_speed_km_per_s": 2.5, "median_lifetime_ps": 3.0, "percent_of_heat_capacity_that_carries_half_the_heat": 1.6}, "frequency_below_which_heat_is_carried_cm-1": {"50%": 61, "90%": 195}, "percent_of_heat_by_frequency_cm-1": {"0 to 50": 34, "50 to 100": 44, "100 to 150": 8, "150 to 200": 4, "200 to 250": 3, "250 to 300": 2, "over 300": 5}, "percent_of_heat_by_branch": {"1": 25, "2": 29, "3": 23, "4": 4, "5": 2, "6": 6, "7 to 27": 12}, "modes_that_carry_the_most_heat": [{"branch": 3, "at": "q = (1/11, 0, 0)", "equivalent_wavevectors": 6, "frequency_cm-1": 42, "speed_km_per_s": 5.7, "lifetime_ps": 10, "percent_of_heat": 6.3}, {"branch": 3, "at": "q = (1/11, 0, 1/9)", "equivalent_wavevectors": 12, "frequency_cm-1": 54, "speed_km_per_s": 5.2, "lifetime_ps": 4.3, "percent_of_heat": 4.1}, {"branch": 2, "at": "q = (1/11, 0, 1/9)", "equivalent_wavevectors": 12, "frequency_cm-1": 30, "speed_km_per_s": 3.2, "lifetime_ps": 11, "percent_of_heat": 3.9}, {"branch": 1, "at": "q = (1/11, 0, 1/9)", "equivalent_wavevectors": 12, "frequency_cm-1": 25, "speed_km_per_s": 3.2, "lifetime_ps": 8.4, "percent_of_heat": 3.1}, {"branch": 3, "at": "q = (0, 0, 1/9)", "equivalent_wavevectors": 2, "frequency_cm-1": 37, "speed_km_per_s": 5.0, "lifetime_ps": 13, "percent_of_heat": 2.4}, {"branch": 2, "at": "q = (1/11, 0, 0)", "equivalent_wavevectors": 6, "frequency_cm-1": 25, "speed_km_per_s": 3.5, "lifetime_ps": 8.7, "percent_of_heat": 2.1}, {"branch": 2, "at": "q = (1/11, 1/11, 0)", "equivalent_wavevectors": 6, "frequency_cm-1": 36, "speed_km_per_s": 3.1, "lifetime_ps": 10, "percent_of_heat": 1.5}, {"branch": 3, "at": "q = (1/11, 0, 2/9)", "equivalent_wavevectors": 12, "frequency_cm-1": 77, "speed_km_per_s": 3.9, "lifetime_ps": 3.1, "percent_of_heat": 1.4}], "heat_capacity_weighted_anharmonic_linewidth_percent_of_frequency": 3.7, "cubic_forces_at_classical_thermal_displacements_percent_of_harmonic": 22, "four_phonon_percent_of_heat_carrying_phonons_scattering": 9, "tunnelling_percent_of_conductivity": 15}, "structure": {"cell": {"a": 5.067, "c": 5.246}, "sites": [["La", "1a", 0, 0, 0], ["Pt", "1d", "1/3", "2/3", 0.5], ["Al", "1f", "2/3", "1/3", 0.5], ["O", "6l", 0.3714, 0.0076, 0.2996]], "relaxed_in": "r²SCAN", "starting_structure": "a calculated one from the Alexandria database"}, "ground_state": {"method": "r²SCAN", "program": "dft", "energy_above_hull_meV_per_atom": 130, "magnetic_order": "antiferromagnetic"}, "notes_on_the_results": {"notes": ["The conductivity would be 9% higher without four-phonon scattering, and unchanged in the relaxation-time approximation.", "Our own correction for the longest sound waves, which phono3py's mesh samples poorly, gives 9% of the conductivity.", "The grains' walls are taken to scatter every phonon. The conductivity in grains includes 0.30 W/(m K) of tunnelling, which was calculated again with the walls' scattering added to the modes' widths. The values by axis within one grain include tunnelling.", "Tunnelling isn't calculated again for the mean values without four-phonon scattering and with one isotope of each element, but is held at 0.30 W/(m K).", "By the fitted force constants, the lowest optical mode at Γ is 107 cm⁻¹, moving the atoms mostly perpendicular to c, with 68% of its kinetic energy on La, 17% on Pt and 13% on O; and the lowest mode of the waves that double the cell, at L, is 26 cm⁻¹, moving the atoms mostly perpendicular to c, with 51% of its kinetic energy on La, 26% on Pt and 20% on O. Under 40 cm⁻¹ the fit can be off by tens of cm⁻¹, and can hide a weak instability. A mode can be low because its atoms are heavy, so these shares needn't show which atom is held most loosely.", "A separate calculation of its harmonic spectrum, by frozen waves, found no imaginary mode at its own wavevectors.", "The remaining notes are on the crystal's structure and ground state.", "Without a U, the gap in r²SCAN of a compound with moments on an open d shell can be several times too narrow.", "By the formula's charges, its Pt has four 5d electrons, and in an octahedron spin–orbit coupling usually leaves such an ion with no moment (J = 0). So the real crystal may well have no moments on Pt, and no order of them. In our tests K₂OsBr₆ and Ba₂YIrO₆ kept their moments even with the coupling, though both are really non-magnetic (Warzanowski et al., doi:10.1103/PhysRevB.108.125120, 2023; and Hammerath et al., arXiv:1707.06027, 2017)."]}, "run_times": {"this_property": ["Drawing of randomly displaced supercells: 2 s on 4 vCPUs (Intel Xeon).", "r²SCAN single point, 82 runs (spin-polarised): from 21 s (54 atoms, 3×3×3 k-mesh) to 6.3 min (90 atoms, 36 k-points) on 16 vCPUs, summing to 2.1 h.", "phono3py and FourPhonon, phonon Boltzmann transport with three-phonon scattering and randomly sampled four-phonon processes, after a fit of force constants to given forces (9 atoms, 1,089 three-phonon q-points): 4.8 min on 16 vCPUs (Intel Xeon).", "Together these used 35 vCPU-hours."]}}